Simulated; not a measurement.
{"formula": "KPb2(CO3)2F", "space_group": "P6_3/mmc", "property": "effective masses", "method": {"name": "r²SCAN+rVV10 without spin–orbit coupling or phonons, as the bare bands' conductivity masses, averaged over each edge's carriers at 300 K", "program": "The DFT code and BoltzTraP2 26.3.1", "known_error": "Without spin–orbit coupling, masses in compounds of Tl, Pb, Bi, Po or At can be far off, and in our tests on two lead chalcogenides were about four times the measured ones or more."}, "notes": ["A carrier's mass is the harmonic mean over directions.", "The distance to the next band is the least at one k-point, among the states within 0.1 eV of the edge.", "Spin–orbit coupling on its heavy atoms can change the masses markedly.", "Coordinates of k are in the reciprocal axes of the conventional cell.", "The remaining notes are on the crystal's structure and ground state.", "The gap in r²SCAN+rVV10 is typically 20 to 30% too narrow, by our tests.", "With spin–orbit coupling a gap in r²SCAN+rVV10 is usually too narrow, so it needn't be nearer the real one than the gap without."], "values": {"electron_mass_mₑ": 0.58, "electron_masses_by_direction_mₑ": {"in the ab plane": 0.76, "along c": 0.4}, "electron_density_of_states_mass_mₑ": 0.6, "effective_density_of_conduction_states_at_300_K_per_cm3": 1.2e+19, "conduction_bottom_at": "Γ", "distance_to_the_next_conduction_band_eV": 0.89, "hole_mass_mₑ": 1.1, "hole_masses_by_direction_mₑ": {"in the ab plane": 0.84, "along c": 2.3}, "hole_density_of_states_mass_mₑ": 4.8, "effective_density_of_valence_states_at_300_K_per_cm3": 2.6e+20, "valence_top_at": "near k = (0.43, 0.14, 0)", "distance_to_the_next_valence_band_eV": 0.0}, "structure": {"cell": {"a": 5.272, "c": 13.755}, "sites": [["K", "2c", "1/3", "2/3", 0.25], ["Pb", "4f", "1/3", "2/3", 0.5803], ["C", "4e", 0, 0, 0.1057], ["O", "12k", 0.141, 0.282, 0.1052], ["F", "2d", "1/3", "2/3", 0.75]], "relaxed_in": "r²SCAN+rVV10", "starting_structure": "a measured one from the Crystallography Open Database"}, "ground_state": {"method": "r²SCAN+rVV10", "program": "dft", "energy_above_hull_meV_per_atom": 0, "magnetic_order": "none"}, "run_times": {"this_property": ["r²SCAN+rVV10 single point with band energies, 6 runs (24 atoms, 50 k-points): from 8 s (bands at 20 k-points) to 30 s (bands at 320 k-points) on 16 vCPUs (AMD EPYC), summing to 97 s.", "BoltzTraP2, band interpolation and Boltzmann transport (24 atoms, 6 bands, 477 irreducible k-points): 16 s on 4 vCPUs (AMD EPYC).", "Together these used 27 vCPU-minutes."]}}